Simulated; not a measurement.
{"material": "amorphous As₁₃Se₅₆Te₃₁", "nominal_atomic_percent": {"As": 13.0, "Se": 56.0, "Te": 31.0}, "how_its_cells_were_made": "A learned potential (a NEP) cooled 6 melts of about 100 atoms (starting temperature 1200 K) at 0.7 K/ps, under 0.3 GPa, and another, PET-MAD, annealed them. VASP, in r²SCAN+rVV10 without spin, then relaxed each glass's atoms and volume at 0 K. The melts were cooled under a load, which was chosen to bring six trial glasses near their measured densities. So fast a quench leaves more disorder than a real glass has, and the composition may really crystallise or unmix.", "cell": "Number 3 of 6. One cell's values scatter about the glass's.", "atoms_in_the_cell": {"As": 12, "Se": 54, "Te": 30}, "structure": {"method": "A learned potential's quench, last relaxed in r²SCAN+rVV10 by our DFT code.", "cubic_cell_side_angstrom": 14.543, "positions_angstrom": {"As": [[10.66, 13.34, 13.17], [6.79, 14.37, 13.49], [7.37, 5.86, 14.45], [10.32, 2.53, 9.25], [2.07, 5.88, 6.44], [6.54, 5.01, 8.96], [0.95, 2.5, 12.18], [13.83, 9.56, 8.84], [9.14, 9.89, 3.45], [9.88, 4.97, 1.34], [11.13, 14.4, 6.94], [4.5, 11.58, 13.27]], "Se": [[13.58, 14.48, 3.35], [7.43, 9.92, 9.46], [13.19, 13.17, 9.87], [10.43, 7.27, 13.01], [8.55, 4.01, 11.8], [5.61, 13.04, 11.7], [9.39, 1.42, 2.16], [2.12, 11.92, 12.58], [13.0, 10.59, 2.86], [6.0, 13.4, 5.33], [9.74, 0.25, 8.89], [12.28, 5.26, 0.84], [5.53, 10.2, 3.82], [8.28, 8.0, 13.77], [1.62, 8.28, 10.97], [13.07, 1.2, 0.39], [2.92, 11.75, 6.62], [8.93, 0.27, 12.45], [11.71, 9.11, 6.18], [14.15, 13.3, 5.27], [7.57, 3.19, 7.73], [5.02, 4.37, 1.7], [0.66, 0.67, 14.14], [5.34, 6.0, 13.02], [10.1, 1.54, 5.6], [10.01, 12.61, 0.82], [1.62, 9.94, 9.33], [4.21, 13.76, 1.34], [6.28, 6.41, 2.03], [3.35, 7.99, 6.15], [2.2, 4.34, 13.23], [9.75, 2.76, 0.29], [11.12, 3.19, 6.96], [13.99, 8.78, 6.56], [8.43, 9.28, 5.6], [10.34, 7.8, 2.97], [13.5, 5.28, 4.33], [2.9, 5.05, 4.35], [14.5, 9.04, 1.81], [6.84, 6.81, 7.38], [9.97, 12.44, 6.08], [8.41, 5.84, 10.23], [9.8, 4.25, 3.61], [1.91, 2.89, 4.47], [11.97, 8.49, 14.32], [3.67, 4.47, 7.51], [7.08, 9.3, 2.18], [5.12, 0.97, 5.97], [0.82, 3.61, 9.68], [13.19, 11.75, 8.01], [5.09, 9.59, 12.09], [12.5, 2.16, 10.34], [12.5, 5.85, 8.25], [5.67, 2.83, 3.36]], "Te": [[14.24, 3.35, 5.76], [4.15, 8.0, 13.91], [13.26, 6.16, 11.26], [13.21, 12.69, 1.43], [12.74, 10.38, 12.73], [0.36, 6.28, 13.51], [2.58, 1.1, 1.47], [6.83, 0.89, 2.07], [8.38, 13.46, 4.34], [9.84, 10.92, 12.38], [5.87, 1.38, 8.37], [1.11, 13.95, 9.88], [3.44, 10.79, 2.57], [1.19, 9.61, 13.21], [6.77, 11.83, 7.79], [2.09, 13.99, 5.62], [13.35, 3.53, 2.31], [2.03, 8.32, 3.05], [4.8, 8.1, 8.21], [1.47, 1.46, 8.09], [4.25, 12.5, 8.71], [4.49, 2.44, 13.8], [3.05, 4.86, 9.94], [12.21, 3.77, 12.28], [3.16, 1.0, 11.85], [8.97, 6.5, 4.65], [7.4, 12.3, 0.45], [9.87, 10.52, 9.66], [10.57, 7.09, 7.44], [6.33, 2.78, 11.5]]}}, "density": {"method": "The volume that VASP's r²SCAN+rVV10 gave after the learned potential's quench.", "known_error": "It was about 4% under the measured density in 32 chalcogenide glasses and films.", "g_per_cm3": 4.85}, "thermal_conductivity": {"method": "Calculated by the harmonic theory of Allen and Feldman, in r²SCAN+rVV10 without spin, by our plane-wave PAW DFT code. That relaxed the cell's atoms again at its volume, to 0.003 eV/Å, and found its force constants by perturbation theory, at 300 eV and Γ. They were interpolated to 4×4×4 wavevectors, with the long-ranged forces of the Born charges. A mode's diffusivity sums its couplings to the others by the heat flux, and we gave that sum's delta function a Gaussian's standard deviation of 0.31 meV, which is four spacings of the lower half of the modes. The modes have Bose–Einstein statistics, and the structure is frozen at every temperature. Anharmonicity, the long free paths of sound waves, any electrons' heat and a film's interfaces are left out.", "known_error": "It usually reads low, and it failed its check on changes. For about 35 chalcogenide glasses and films at room temperature, it gave a median of about 0.75 of the measured value, and 0.6 to 1.15 for eight in ten. Most bulk selenides read about 0.7, as did Ge₂Sb₂Te₅, the best-measured film, while one laboratory's films and two Te-rich glasses mostly read high. It followed the changes among bulk Ge–Ga–Se glasses, but among like tellurides it did worse than assuming none. Other temperatures are unchecked, and many such glasses soften or crystallise below 600 K.", "cautions": ["Some of these results are doubtful; see the notes after them."], "at_300_k_w_per_m_k": 0.143, "along_x_y_and_z_at_300_k_w_per_m_k": [0.154, 0.138, 0.136], "by_temperature_w_per_m_k": {"100 K": 0.134, "150 K": 0.139, "200 K": 0.141, "250 K": 0.142, "300 K": 0.143, "400 K": 0.143, "500 K": 0.144, "600 K": 0.144}, "notes_on_the_results": {"cautions": ["In this cell, some interpolated modes away from Γ are imaginary, and are left out."]}}, "dielectric_response": {"method": "Perturbation theory in r²SCAN+rVV10 by our DFT code, on one shifted k-point, with the ions' part from the harmonic modes at Γ. One soft mode can dominate that part in a cell.", "known_error": "These weren't checked against measurements, and defect levels in a quenched cell's gap can inflate them. In 99 chalcogenide cells the electronic constant was a median 6% above that of a method in VASP, and the static one 9%. In this cell, the program warned that the k-points may be too few for this response.", "electronic_dielectric_constant": 13.4, "static_dielectric_constant": 26.5, "mean_born_charges_e": {"As": 2.01, "Se": -0.79, "Te": 0.61}}, "run_times": ["r²SCAN+rVV10 relaxation, perturbation theory with a field and Allen–Feldman sums in our DFT code (96 atoms): 1,138 s on 16 vCPUs (AMD EPYC)."]}